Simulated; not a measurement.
{"formula": "SnHPO3", "space_group": "Cc", "property": "Raman spectrum", "method": {"name": "harmonic modes at Γ, from force constants by displacements in r²SCAN+rVV10, and Born charges and Raman tensors by perturbation theory in r²SCAN, with Placzek's formula for a powder's areas at 532 nm and 300 K, off resonance", "program": "The DFT code, with our own scripts for the modes, their symmetries and their areas", "known_error": "In our tests on 40 insulators, half of 110 measured Raman lines were met within 1.4%, and nine in ten within 7%; the line of largest area was the one that is measured strongest in 8 of 10 crystals (whose spectra we took from memory), and no efficiency was set against a measured one."}, "notes": ["Strongest means of largest area. Widths aren't calculated, and a narrow line may stand taller.", "Only a few kinds of bond are examined in naming a mode's motion, so it may also stretch others.", "Polar modes are given at their transverse frequencies, with only the Raman area that is scattered within about 15 cm⁻¹ of those. Their longitudinal and oblique waves scatter at other frequencies, and are left out of the lines, the total and the shares.", "Stability away from Γ wasn't calculated.", "The values leave out spin–orbit coupling.", "The remaining notes are on the crystal's structure and ground state.", "The gap in r²SCAN+rVV10 is typically 20 to 30% too narrow, by our tests."], "values": {"lines_allowed_by_symmetry": 33, "strongest_line_cm-1": 2451, "strongest_line_percent_of_area": 21, "strongest_line_efficiency_1e-9_per_cm_per_sr": 190, "total_efficiency_1e-9_per_cm_per_sr": 870, "lines": [{"frequency_cm-1": 76, "symmetry": "A′", "area_percent_of_strongest": 34, "kinetic_energy_and_motion": "Sn 72%, O 23%"}, {"frequency_cm-1": 81, "symmetry": "A″", "area_percent_of_strongest": 12, "kinetic_energy_and_motion": "Sn 78%"}, {"frequency_cm-1": 100, "symmetry": "A″", "area_percent_of_strongest": 5, "kinetic_energy_and_motion": "Sn 83%"}, {"frequency_cm-1": 136, "symmetry": "A′", "area_percent_of_strongest": 7, "kinetic_energy_and_motion": "O 77%; turns HPO₃ groups"}, {"frequency_cm-1": 147, "symmetry": "A′", "area_percent_of_strongest": 6, "kinetic_energy_and_motion": "O 60%, P 22%, Sn 17%"}, {"frequency_cm-1": 151, "symmetry": "A″", "area_percent_of_strongest": 3, "kinetic_energy_and_motion": "O 53%, Sn 31%, P 15%"}, {"frequency_cm-1": 164, "symmetry": "A″", "area_percent_of_strongest": 2, "kinetic_energy_and_motion": "O 85%; turns HPO₃ groups"}, {"frequency_cm-1": 181, "symmetry": "A′", "area_percent_of_strongest": 6, "kinetic_energy_and_motion": "O 70%, Sn 19%"}, {"frequency_cm-1": 190, "symmetry": "A″", "area_percent_of_strongest": 3, "kinetic_energy_and_motion": "O 73%, P 21%"}, {"frequency_cm-1": 242, "symmetry": "A′", "area_percent_of_strongest": 35, "kinetic_energy_and_motion": "O 53%, Sn 32%"}, {"frequency_cm-1": 243, "symmetry": "A″", "area_percent_of_strongest": 14, "kinetic_energy_and_motion": "O 76%"}, {"frequency_cm-1": 258, "symmetry": "A″", "area_percent_of_strongest": 12, "kinetic_energy_and_motion": "O 57%, P 31%"}, {"frequency_cm-1": 291, "symmetry": "A′", "area_percent_of_strongest": 47, "kinetic_energy_and_motion": "O 57%, P 27%"}, {"frequency_cm-1": 307, "symmetry": "A′", "area_percent_of_strongest": 16, "kinetic_energy_and_motion": "O 78%; turns HPO₃ groups"}, {"frequency_cm-1": 344, "symmetry": "A″", "area_percent_of_strongest": 3, "kinetic_energy_and_motion": "O 66%; turns HPO₃ groups"}, {"frequency_cm-1": 452, "symmetry": "A′", "area_percent_of_strongest": 7, "kinetic_energy_and_motion": "O 80%, P 17%; bends HPO₃ groups"}, {"frequency_cm-1": 457, "symmetry": "A″", "area_percent_of_strongest": 1, "kinetic_energy_and_motion": "O 77%, P 20%; bends HPO₃ groups"}, {"frequency_cm-1": 490, "symmetry": "A′", "area_percent_of_strongest": 13, "kinetic_energy_and_motion": "O 83%; bends HPO₃ groups"}, {"frequency_cm-1": 498, "symmetry": "A″", "area_percent_of_strongest": 4, "kinetic_energy_and_motion": "O 90%; bends HPO₃ groups"}, {"frequency_cm-1": 542, "symmetry": "A″", "area_percent_of_strongest": 1, "kinetic_energy_and_motion": "O 58%, P 40%; bends HPO₃ groups"}, {"frequency_cm-1": 549, "symmetry": "A′", "area_percent_of_strongest": 2, "kinetic_energy_and_motion": "O 58%, P 39%; bends HPO₃ groups"}, {"frequency_cm-1": 976, "symmetry": "A″", "area_percent_of_strongest": 7, "kinetic_energy_and_motion": "O 80%, P 17%; stretches P–O"}, {"frequency_cm-1": 987, "symmetry": "A′", "area_percent_of_strongest": 32, "kinetic_energy_and_motion": "O 82%, P 17%; stretches P–O"}, {"frequency_cm-1": 998, "symmetry": "A′", "area_percent_of_strongest": 10, "kinetic_energy_and_motion": "H 72%, P 20%; bends HPO₃ groups"}, {"frequency_cm-1": 999, "symmetry": "A″", "area_percent_of_strongest": 4, "kinetic_energy_and_motion": "H 71%, P 17%; bends HPO₃ groups"}, {"frequency_cm-1": 1019, "symmetry": "A′", "area_percent_of_strongest": 7, "kinetic_energy_and_motion": "O 41%, H 39%, P 20%; stretches P–O antisymmetrically"}, {"frequency_cm-1": 1030, "symmetry": "A″", "area_percent_of_strongest": 3, "kinetic_energy_and_motion": "H 56%, O 25%, P 19%; bends HPO₃ groups"}, {"frequency_cm-1": 1031, "symmetry": "A″", "area_percent_of_strongest": 5, "kinetic_energy_and_motion": "H 42%, O 38%, P 20%"}, {"frequency_cm-1": 1031, "symmetry": "A′", "area_percent_of_strongest": 6, "kinetic_energy_and_motion": "H 49%, O 25%, P 25%"}, {"frequency_cm-1": 1079, "symmetry": "A′", "area_percent_of_strongest": 5, "kinetic_energy_and_motion": "O 56%, P 23%, H 21%; stretches P–O antisymmetrically"}, {"frequency_cm-1": 1087, "symmetry": "A″", "area_percent_of_strongest": 5, "kinetic_energy_and_motion": "O 60%, P 28%; stretches P–O antisymmetrically"}, {"frequency_cm-1": 2447, "symmetry": "A″", "area_percent_of_strongest": 53, "kinetic_energy_and_motion": "H 97%; stretches P–H"}, {"frequency_cm-1": 2451, "symmetry": "A′", "area_percent_of_strongest": 100, "kinetic_energy_and_motion": "H 97%; stretches P–H"}], "optical_modes_by_where_symmetry_allows_them": {"Raman and infrared": "16A′ + 17A″"}, "mean_electronic_permittivity": 3.49}, "structure": {"cell": {"a": 7.053, "b": 12.112, "c": 4.649, "beta": 122.48}, "sites": [["Sn", "4a", 0, 0.1333, 0], ["H", "4a", 0.055, 0.44, 0.5662], ["P", "4a", 0.3983, 0.1381, 0.8413], ["O", "4a", 0.0363, 0.2803, 0.2772], ["O", "4a", 0.2231, 0.0745, 0.5239], ["O", "4a", 0.2953, 0.1937, 0.0248]], "relaxed_in": "r²SCAN+rVV10", "starting_structure": "a measured one from the Crystallography Open Database"}, "ground_state": {"method": "r²SCAN+rVV10", "program": "dft", "energy_above_hull_meV_per_atom": 6, "magnetic_order": "none"}, "notes_on_the_results": {"notes": ["In the vibration at 2451 cm⁻¹, with the largest move of an atom taken as 0.1 Å, the first-order changes of length include +0.10 Å for P–H (1.40 Å long).", "For the three strongest lines, the sites with at least 15% of the kinetic energy are: H (97%) in the A′ line at 2451 cm⁻¹; H (97%) in the A″ line at 2447 cm⁻¹; O2 (46%) and P (27%) in the A′ line at 291 cm⁻¹. An element's sites are numbered in the structure's order."]}, "run_times": {"this_property": ["r²SCAN+rVV10 finite-difference Γ-point phonons with their ground state (12 atoms, 60 k-points): 42 s on 16 vCPUs (AMD EPYC).", "r²SCAN DFPT permittivity and Born charges with their ground state (12 atoms, 60 k-points, further k-points of its own for the field's response): 12 s on 16 vCPUs (AMD EPYC).", "r²SCAN DFPT Raman tensors and χ⁽²⁾ with their ground state (12 atoms, 36 k-points, 80-point k-mesh for the density and further k-points of its own for the field's response): 37 s on 16 vCPUs (AMD EPYC).", "Together these used 24 vCPU-minutes."]}}